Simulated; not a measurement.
{"formula": "MgNi7P2", "space_group": "I4/mmm", "property": "plasma frequency and Fermi velocity", "method": {"name": "r²SCAN", "program": "The DFT code and BoltzTraP2 26.3.1", "known_error": "In our tests on 28 metals, its plasma frequencies missed the measured ones by 13% in the median and were mostly too high, most of all in the magnets Fe and FeSn, at 1.7 and 2.6 times the measured."}, "notes": ["BoltzTraP2 interpolated the bands from 180 irreducible k-points. The sums over the Fermi surface are at 300 K, without spin–orbit coupling. The plasma frequency is Drude's, unscreened. All electrons are taken to have one mean free path λ, which isn't calculated. Correlations that make electrons heavier are left out."], "structure": {"cell": {"a": 3.624, "c": 17.787}, "sites": [["Mg", "2a", 0, 0, 0], ["Ni", "2b", 0, 0, 0.5], ["Ni", "4d", 0, 0.5, 0.25], ["Ni", "8g", 0, 0.5, 0.1045], ["P", "4e", 0, 0, 0.3274]], "relaxed_in": "r²SCAN", "starting_structure": "a calculated one from the Alexandria database"}, "values": {"plasma_frequency_eV": 3.86, "rms_fermi_velocity_1e5_m_per_s": 4.1, "resistivity_times_mean_free_path_1e-16_ohm_m2": 14.9, "lowest_plasma_frequency_eV": 3.81, "highest_plasma_frequency_eV": 3.98, "resistivity_times_mean_free_path_along_best_axis_1e-16_ohm_m2": 14.9, "resistivity_times_mean_free_path_along_worst_axis_1e-16_ohm_m2": 14.9}, "ground_state": {"method": "r²SCAN", "program": "dft", "energy_above_hull_meV_per_atom": 83, "magnetic_order": "none"}, "notes_on_the_results": {"notes": ["The plasma frequency is 3.81 eV in the ab plane and 3.98 along c, with a root mean square of 3.86. On their own k-mesh, these sums have 0.40 states per eV and atom at the Fermi level."]}, "run_times": {"this_property": ["r²SCAN single point with band energies (10 atoms, 512 k-points, bands at 72 k-points): 25 s on 4 vCPUs (Intel Xeon).", "r²SCAN single point with band energies, 2 runs (10 atoms, 512 k-points): 9 s (bands at 180 k-points) and 31 s (bands at 320 k-points) on 16 vCPUs (Intel Xeon).", "BoltzTraP2, band interpolation and Boltzmann transport, 2 runs (10 atoms, 9 bands): 4 s (72 irreducible k-points) and 7 s (180 irreducible k-points) on 4 vCPUs (AMD EPYC).", "Together these used 13 vCPU-minutes."]}}